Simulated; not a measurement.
{"formula": "SrMgCo(PO4)2", "space_group": "P-1", "property": "effective masses", "method": {"name": "r²SCAN+U without spin–orbit coupling or phonons, as the bare bands' conductivity masses, averaged over each edge's carriers at 300 K", "program": "The DFT code and BoltzTraP2 26.3.1"}, "notes": ["A carrier's mass is the harmonic mean over directions.", "The distance to the next band is the least at one k-point, among the states within 0.1 eV of the edge.", "The moments are held in their order, which a real crystal may have lost at 300 K. Another order, even of nearly the same energy, can halve or double a heavy mass.", "Values are capped at 50 mₑ. A heavier mass is only rough, and the interpolation's noise can make it far too light.", "These masses can depend strongly on the U, and with the same U two codes differed by a quarter in one of our tests. Real carriers in such a crystal may hop as small polarons, which are left out.", "The remaining notes are on the crystal's structure and ground state.", "In our tests on oxides, the gap in r²SCAN with a U missed measured ones by 0.5 eV on average, and was about as often too wide as too narrow.", "r²SCAN+U can choose the wrong magnetic order, or give one to a crystal that really has none."], "caution": "Some of these results are doubtful; see the notes after them.", "structure": {"cell": {"a": 5.5, "b": 6.748, "c": 9.223, "alpha": 110.5, "beta": 101.31, "gamma": 97.89}, "sites": [["Sr", "2i", 0.241, 0.199, 0.4428], ["Mg", "2i", 0.496, 0.4036, 0.1549], ["Co", "2i", 0.1348, 0.8503, 0.0568], ["P", "2i", 0.1101, 0.574, 0.2617], ["P", "2i", 0.3449, 0.0259, 0.8017], ["O", "2i", 0.1226, 0.4108, 0.0965], ["O", "2i", 0.1205, 0.9493, 0.8628], ["O", "2i", 0.1462, 0.4807, 0.7023], ["O", "2i", 0.1549, 0.8033, 0.2635], ["O", "2i", 0.2499, -0.0001, 0.6292], ["O", "2i", 0.3379, 0.5481, 0.3763], ["O", "2i", 0.4544, 0.1159, 0.1874], ["O", "2i", 0.4877, 0.2625, 0.9181]], "relaxed_in": "r²SCAN+U (U = 2.3 eV on Co)", "starting_structure": "a calculated one from the Materials Project"}, "values": {"electron_mass_mₑ": "over 50", "electron_masses_by_direction_mₑ": {"at 3° from [110]": "over 50", "at 11° from [101]": "over 50", "at 9° from [1−1−1]": "over 50"}, "electron_density_of_states_mass_mₑ": 27, "effective_density_of_conduction_states_at_300_K_per_cm3": 3.5e+21, "distance_to_the_next_conduction_band_of_its_spin_eV": 0.03, "hole_mass_mₑ": "over 50", "hole_masses_by_direction_mₑ": {"at 20° from [110]": 50, "at 13° from [1−10]": "over 50", "at 10° from the normal to the ab plane": "over 50"}, "hole_density_of_states_mass_mₑ": 22, "effective_density_of_valence_states_at_300_K_per_cm3": 2.6e+21, "distance_to_the_next_valence_band_of_its_spin_eV": 0.0}, "ground_state": {"method": "r²SCAN+U", "program": "dft", "energy_above_hull_meV_per_atom": 9, "magnetic_order": "antiferromagnetic"}, "notes_on_the_results": {"notes": ["Electrons: 960 mₑ at 3° from [110], 6000 at 11° from [101] and 8200 at 9° from [1−1−1], with a harmonic mean of 2300. Their density-of-states mass, with all bands and valleys, is 26.8 mₑ. At the edge's own wavevector, the next band of its spin lies 0.04 eV higher. Among the states within 0.1 eV of the edge, that vertical distance falls to about 0.03 eV.", "Holes: 49.6 mₑ at 20° from [110], 250 at 13° from [1−10] and 780 at 10° from the normal to the ab plane, with a harmonic mean of 120. Their density-of-states mass, with all bands and valleys, is 22.1 mₑ. At the edge's own wavevector, the next band of its spin lies 0.04 eV lower. Among the states within 0.1 eV of the edge, that vertical distance falls to zero.", "The magnetic cell is twice as large as the crystal's primitive cell. That folds the bands, so the next band can be the same one, brought from another wavevector.", "The interpolation failed our checks on a uniform k-mesh of 120 points, so these masses are from one of 252, with any finer points near the band edges."], "on_the_method": {"known_error": "We have no test on magnets or on bands as narrow as its electrons' and holes', whose masses depend strongly on the functional and the U, and whose real carriers often hop as small polarons."}}, "run_times": {"this_property": ["r²SCAN+U single point with band energies, 14 runs (52 atoms, 80 k-points, spin-polarised): from 59 s (bands at 1 k-point) to 4.0 min (bands at 160 k-points) on 16 vCPUs (AMD EPYC), summing to 41 min.", "BoltzTraP2, band interpolation and Boltzmann transport, 2 runs (52 atoms, 16 bands): 6 s (75 irreducible k-points) and 7 s (313 irreducible k-points) on 4 vCPUs (AMD EPYC).", "Together these used 11 vCPU-hours."]}}